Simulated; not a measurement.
{"formula": "Co3Pt", "space_group": "Cmmm", "property": "magnetocrystalline anisotropy and orbital moments", "method": {"name": "r²SCAN with spin–orbit coupling, in the projected form, by second variation, summed by tetrahedra, without the spins' canting", "program": "dft", "known_error": "On 20 ferromagnetic metals in our tests, given their measured structures and orders, it had the measured easy direction for 16 and the anisotropy constant within a factor of two for 10, but another order can reverse its sign. r²SCAN has no unique form for spins that can tilt. On 60 random magnets with small cells, in the DFT code but with smearing, older PAW data and coarser k-meshes, the spin–orbit part in its multicollinear form, which we trust less, differed from the projected form's by a median of 21%, and had the other sign for 6."}, "notes": ["The anisotropy field is 2K/M, the magnetic hardness is √(K/μ₀M²), and the bound on the energy product is for a coercivity as large as that field.", "With so heavy an element, second variation can be a third off a self-consistent result.", "The anisotropy is for 0 K, and includes the dipolar energy. We haven't tested the orbital moments against measurements.", "An element's sites are numbered as they come in the structure.", "The remaining notes are on the crystal's structure and ground state.", "r²SCAN puts the magnetic metals Cr, Fe and Co too low in energy beside many of their compounds, so one that has been made can seem unstable, most of all where that element is among its competing phases.", "r²SCAN can give a metal moments that are too large, or that the real one lacks, and can choose the wrong order."], "caution": "The crystal's structure or ground state is in some doubt; see the notes after the results.", "structure": {"cell": {"a": 5.221, "b": 7.1, "c": 2.646}, "sites": [["Co", "2a", 0, 0, 0], ["Co", "4f", 0.25, 0.25, 0.5], ["Pt", "2b", 0.5, 0, 0]], "relaxed_in": "r²SCAN", "starting_structure": "a calculated one from the Alexandria database"}, "values": {"anisotropy_constant_MJ_per_m3": 3.09, "anisotropy_energy_meV_per_magnetic_atom": 0.32, "easy_axis": "a", "hard_axis": "b", "direction_is_clear_of_the_k_point_error": true, "anisotropy_field_T": 5.3, "magnetic_hardness_parameter": 1.34, "bound_on_the_energy_product_kJ_per_m3": 431, "spin_magnetisation_T": 1.47, "orbital_moments_μB": {"spins along a": {"Co1": 0.091, "Co2": 0.079, "Pt": 0.086}, "spins along c": {"Co1": 0.08, "Co2": 0.08, "Pt": 0.086}}}, "measured": ["Measured on Co3Pt (hexagonal, P63/mmc): magnetic anisotropy constant 2.1 MJ/m³ (298 K).", "Measured on Co3Pt (hcp, P63/mmc): magnetic anisotropy constant 2 MJ/m³ (uniaxial Ku, rounded to one digit).", "Measured on Co3Pt (phase not stated): magnetic anisotropy constant 2 MJ/m³ (298 K).", "Measured on Co3Pt (phase not stated): saturation magnetisation 1.382 T (chemically ordered).", "Measured on Co3Pt (phase not stated): saturation magnetisation 1.382 T."], "ground_state": {"method": "r²SCAN", "program": "dft", "energy_above_hull_meV_per_atom": 96, "magnetic_order": "ferromagnetic"}, "notes_on_the_results": {"notes": ["Spin–orbit coupling is added to the collinear state by second variation. In r²SCAN the spin moments within atomic spheres are Co1 2.01, Co2 2.10, Pt 0.34 μB. The magnetic atoms are taken to be those of Co1 and Co2.", "The easiest direction is a. Spins along c cost 0.315 meV per magnetic atom more, and along b, the hardest, 0.345. The barrier between the first two is K = 3.09 MJ/m³, to within about 0.24 from the k-points and how they are summed.", "In meV per magnetic atom, the energy along c less that along a is made of +0.344 from spin–orbit coupling in second variation with smearing, −0.024 from removing the smearing and −0.005 from the dipolar fields between the atoms (without a sample's shape). Half the change in each element's spin–orbit energy is Co −0.009, Pt +0.331. That splits what two elements cause together equally between them, and would add up to the first part if second order were exact.", "Orbital moments are means over a site's atoms, projected on orthogonalised (Löwdin) atomic orbitals, in second variation, and positive where parallel to the atom's spin.", "The dipolar part is summed over the spin density of the run without spin–orbit coupling. It leaves out each atom's field on itself, taking an atom to be all the points that lie nearest to it.", "In its projected form, r²SCAN sees the spin density only along the direction that is being tested, so a tilt of the spins away from that direction has no exchange field. Symmetry lets the spins cant when they lie along some of these directions. The projected form leaves out the energy of that canting, which can exceed the whole anisotropy, and reverse its sign.", "The finest k-mesh has 27,000 points. The directions' energies are summed on it by tetrahedra, which have no smearing but converge more slowly with the k-mesh. The density, the spin and orbital moments and the elements' shares have a Gaussian smearing of 0.1 eV. The PAW data and the cutoff, of 627 eV, are the defaults of the DFT code.", "The remaining notes are on the crystal's structure and ground state.", "The crystal lies 96 meV per atom above another structure of this formula, one from the Materials Project in space group P6_3/mmc."]}, "run_times": {"this_property": ["r²SCAN single point (4 atoms, 1,000 k-points, spin-polarised): 24 s on 4 vCPUs (Intel Xeon).", "NumPy and SciPy, dipolar sum over the spin density: 2 s on 4 vCPUs (Intel Xeon).", "r²SCAN single point with force-theorem magnetic anisotropy, continued from the converged state, 2 runs (4 atoms, 1,000 k-points, spin-polarised): 2.6 min (8,000-point k-mesh for the non-self-consistent bands) and 5.8 min (27,000-point k-mesh for the non-self-consistent bands) on 4 vCPUs (Intel Xeon).", "Together these used 36 vCPU-minutes."]}}